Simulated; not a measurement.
{"formula": "C8H8O3S", "space_group": "P2_1/c", "property": "spin–orbit splittings at the band edges", "method": {"name": "r²SCAN with spin–orbit coupling", "program": "dft", "known_error": "In our tests on 11 semiconductors with no atom heavier than tellurium, r²SCAN's split-off energies were typically 5% under the measured ones (in Carrier and Wei, arXiv:cond-mat/0403409), while its gaps are usually too narrow, and its spin splittings have had only one test against measurement (Sakano et al., arXiv:1205.3005)."}, "notes": ["The bands, and so the gap, were made self-consistent with spin–orbit coupling, with no atom moved.", "The crystal has an inversion, which with time reversal keeps every level twofold, so no band's spins are split.", "Coordinates of k are in the reciprocal axes of the conventional cell.", "The remaining notes are on the crystal's structure and ground state.", "In a crystal of molecules, the gap in r²SCAN+rVV10 was typically 35 to 45% narrower than by G₀W₀ in our tests."], "structure": {"cell": {"a": 6.041, "b": 7.674, "c": 16.482, "beta": 89.13}, "sites": [["C", "4e", 0.0862, 0.2265, 0.3971], ["C", "4e", 0.0978, 0.1918, 0.0379], ["C", "4e", 0.1144, 0.7416, 0.9491], ["C", "4e", 0.1253, 0.659, 0.0886], ["C", "4e", 0.1979, 0.1981, 0.9608], ["C", "4e", 0.2134, 0.1131, 0.1067], ["C", "4e", 0.2279, 0.6664, 0.0127], ["C", "4e", 0.3553, 0.7375, 0.2299], ["H", "4e", 0.1154, 0.1063, 0.164], ["H", "4e", 0.1608, 0.2188, 0.337], ["H", "4e", 0.1915, 0.7475, 0.8894], ["H", "4e", 0.2097, 0.6912, 0.7514], ["H", "4e", 0.3606, 0.1411, 0.9521], ["H", "4e", 0.3921, 0.6138, 0.003], ["H", "4e", 0.4444, 0.6809, 0.2806], ["H", "4e", 0.4617, 0.6774, 0.6935], ["O", "4e", 0.1141, 0.0423, 0.7173], ["O", "4e", 0.4023, 0.0584, 0.1031], ["O", "4e", 0.4637, 0.0244, 0.6359], ["S", "4e", 0.2699, 0.5612, 0.1697]], "relaxed_in": "r²SCAN+rVV10", "starting_structure": "a measured one from the Crystallography Open Database"}, "values": {"r²SCAN_gap_without_the_coupling_eV": 3.06, "r²SCAN_gap_with_the_coupling_eV": 3.06, "valence_top_at": "Γ", "conduction_bottom_at": "near k = (0.5, 0.25, 0.02)", "valence_spin_splitting_meV": 0, "valence_spin_splitting_coefficient_α_eV_Å": 0, "conduction_spin_splitting_meV": 0, "conduction_spin_splitting_coefficient_α_eV_Å": 0}, "ground_state": {"method": "r²SCAN+rVV10", "program": "dft", "energy_above_hull_meV_per_atom": 238, "magnetic_order": "none"}, "notes_on_the_results": {"notes": ["Without the coupling, neither edge is a threefold level that lies clear of the other bands, so no split-off energy is given.", "The remaining notes are on the crystal's structure and ground state.", "Its volume ends 7% smaller than in the measured structure from which it began. The calculation leaves out thermal and zero-point expansion."]}, "run_times": {"this_property": ["r²SCAN single point, 2 runs (80 atoms): 10 s (12 k-points) and 15 s (60 k-points) on 16 vCPUs (AMD EPYC).", "r²SCAN single point with band energies, 3 runs (80 atoms, 12 k-points): from 16 s (bands at 34 k-points) to 26 s (bands at 57 k-points) on 16 vCPUs (AMD EPYC), summing to 60 s.", "r²SCAN+SOC single point with band energies (80 atoms, 12 k-points, with a search for the band edges over many further k-points): 36 s on 16 vCPUs (AMD EPYC).", "Together these used 32 vCPU-minutes."]}}